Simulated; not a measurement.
{"formula": "Cr2NiRh6", "space_group": "C2/m", "property": "relaxed structure and formation energy", "method": {"name": "r²SCAN", "program": "dft", "known_error": "On magnetic metals in our tests, it missed measured formation enthalpies by 0.08 eV per atom and volumes by 2% on average. Its competing phases and elements may have used any of our builds. Put on one zero, their energies agreed within 0.13 meV per atom in nine of ten, but about one magnetic run in fifty ended in another state."}, "notes": ["A learned potential took the relaxation's first steps, and DFT finished it. No distortion of lower symmetry was looked for, except any that an order of spins or orbitals brings, so the crystal may be unstable against one.", "The hull is built from a list of measured and predicted phases of these elements, in the same method. Most of those were relaxed by a learned potential and then loosely by DFT, which in a few left the potential's cell as it was.", "In our tests the cohesive energies of 22 transition metals missed by 0.4 eV per atom on average, and a compound carries its elements' errors in proportion.", "The states at the Fermi level are averaged over about 0.1 eV.", "A label such as Rh1 counts that element's sites, in the structure's order.", "The formation energy is relative to antiferromagnetic bcc Cr, ferromagnetic fcc Ni and fcc Rh.", "Our list of phases has no other structure of this formula, so none was compared.", "r²SCAN puts the magnetic metals Cr, Fe and Co too low in energy beside many of their compounds, so one that has been made can seem unstable, most of all where that element is among its competing phases. In our tests, the formation energies of CoSb, Co₂P, Zr₂Co, HfCo₂, FeGe, FeSi and Cr₃Si lay about 0.1 to 0.2 eV per atom above measured ones, but those of Pt's alloys with Cr or Fe (CrPt₃, FePt, FePt₃ and Fe₃Pt) lay about as far below.", "r²SCAN can give a metal moments that are too large, or that the real one lacks, and can choose the wrong order."], "structure": {"cell": {"a": 8.35, "b": 3.794, "c": 7.952, "beta": 107.45}, "sites": [["Cr", "4i", 0.3338, 0, 0.7812], ["Ni", "2a", 0, 0, 0], ["Rh", "4i", 0.0009, 0, 0.3299], ["Rh", "4i", 0.3322, 0, 0.4429], ["Rh", "4i", 0.3355, 0, 0.1065]], "relaxed_in": "r²SCAN", "before_relaxation": {"source": "a calculated one from the Alexandria database", "space_group": "C2/m", "cell": {"a": 8.388, "b": 3.812, "c": 7.974, "beta": 107.41}, "sites": [["Cr", "4i", 0.3332, 0, 0.7818], ["Ni", "2a", 0, 0, 0], ["Rh", "4i", 0.0008, 0, 0.327], ["Rh", "4i", 0.3317, 0, 0.4442], ["Rh", "4i", 0.3363, 0, 0.1061]]}}, "values": {"formation_energy_eV_per_atom": -0.074, "energy_above_hull_meV_per_atom": 64, "cohesive_energy_eV_per_atom": 4.99, "band_gap_eV": 0.0, "states_at_fermi_level_per_eV_per_atom": 0.93, "unenhanced_sommerfeld_coefficient_mJ_per_K2_per_mol_of_atoms": 2.18, "density_g_per_cm3": 10.78, "volume_Å3_per_atom": 13.35, "magnetic_order": "ferrimagnetic", "kind_of_order_is_decided_in_this_method": true, "net_moment_μB_per_formula_unit": 2.06, "dimensions_of_bonding": 3, "is_polar": false, "nearest_neighbours_Å": {"Cr–Rh": 2.58, "Ni–Rh": 2.62, "Rh–Rh": 2.64}, "neighbours": {"Cr": "10 Rh at 2.58 to 2.69 Å and 2 Ni at 2.67 Å [cuboctahedron]", "Ni": "8 Rh (2 at 2.62, 4 at 2.63 and 2 at 2.67 Å) and 4 Cr at 2.67 Å [cuboctahedron]", "Rh1": "1 Ni at 2.62 Å, 8 Rh at 2.64 to 2.71 Å and 3 Cr (2 at 2.65 and 1 at 2.67 Å) [cuboctahedron]", "Rh2": "9 Rh at 2.64 to 2.70 Å and 3 Cr at 2.69 Å [cuboctahedron]", "Rh3": "4 Cr (1 at 2.58, 1 at 2.63 and 2 at 2.67 Å), 3 Ni (2 at 2.63 and 1 at 2.67 Å) and 5 Rh (2 at 2.66 and 3 at 2.68 Å) [cuboctahedron]"}, "shortest_distances_of_other_pairs_Å": {"Cr–Cr": 3.74, "Ni–Ni": 3.79}, "lowest_mixture_of_other_formulas": [{"formula": "CrRh3", "space_group": "Pm-3m", "share_of_atoms": 0.889, "formation_energy_eV_per_atom": -0.155, "structure_is_from": "the Materials Project"}, {"formula": "Ni", "share_of_atoms": 0.111}], "energy_above_that_mixture_meV_per_atom": 64}, "run_times": {"relaxation_and_ground_state": ["The learned potential PET-OMat, first guess at the structure, which DFT may not use (9 atoms): 9 s on 4 vCPUs (AMD EPYC).", "r²SCAN single point (9 atoms, 72 k-points, spin-polarised): 5.2 min on 4 vCPUs (Intel Xeon).", "r²SCAN single point (9 atoms, 384 k-points, spin-polarised, light settings): 5.0 min on 16 vCPUs (Intel Xeon).", "r²SCAN relaxation, 3 runs (spin-polarised): from 16 s (18 atoms, 168 k-points, 5 steps) to 86 s (18 atoms, 384 k-points, 4 steps) on 16 vCPUs, summing to 2.2 min.", "r²SCAN single point (9 atoms, 384 k-points, light settings): 31 s on 4 vCPUs (Intel Xeon).", "r²SCAN single point, 16 runs (spin-polarised): from 11 s (9 atoms, 384 k-points, light settings) to 1.8 min (36 atoms, 144 k-points, light settings) on 16 vCPUs, summing to 11 min.", "r²SCAN single point with band energies (9 atoms, 768 k-points, bands at 546 k-points, spin-polarised): 48 s on 16 vCPUs (Intel Xeon).", "Together these used 5.4 vCPU-hours."]}}